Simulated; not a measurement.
{"formula": "SrNbO2N", "space_group": "Ima2", "property": "Seebeck coefficient against doping and temperature", "of": {"carriers": "electrons"}, "method": {"name": "Boltzmann equation at a constant relaxation time, on HSE06's bands with spin–orbit coupling, as our own script fitted them to its levels and r²SCAN's", "program": "The DFT code and BoltzTraP2 26.3.1", "known_error": "In our tests on 16 doped crystals with gaps under 1 eV in r²SCAN, it missed 66 measured coefficients by 20 μV/K in the median, and nine in ten by under 70."}, "notes": ["BoltzTraP2 interpolated the bands from 577 k-points that symmetry leaves distinct, and misses further points near the edges by about 1 meV.", "Each mass is that of one parabolic band with as many electrons and the same conductivity or Seebeck coefficient.", "While one sign of carrier conducts, the coefficient depends on how the relaxation time changes with energy, and not on its length. The second set of values has scattering in proportion to the density of states, which in doped crystals missed measurements by more, nearly always falling short, and sometimes had the wrong sign.", "The highest power factor is sought among the dopings of 10¹⁷ to 10²¹ per cm³ that give the coefficient the carriers' own sign, and leave the Fermi level within 0.5 eV of the gap.", "Doping only moves the Fermi level in the static crystal's bands, which is crude at 10²¹ per cm³. Phonon drag and polarons are left out, and whether the crystal can be so doped or so heated isn't calculated."], "caution": "Some of these results are doubtful; see the notes after them.", "values": {"net_doping_per_cm3": [1e+18, 1e+19, 1e+20, 1e+21], "seebeck_coefficient_microvolt_per_K": {"300 K": [-461, -268, -108, -23], "600 K": [-557, -361, -176, -53], "900 K": [-610, -414, -222, -86]}, "seebeck_coefficient_with_scattering_by_density_of_states_microvolt_per_K": {"300 K": [-402, -212, -67, 21], "600 K": [-500, -304, -130, 13], "900 K": [-554, -357, -171, -8]}, "seebeck_coefficient_by_axis_microvolt_per_K": {"a": {"300 K": [-462, -268, -108, -18], "600 K": [-557, -360, -175, -42], "900 K": [-607, -410, -218, -69]}, "b": {"300 K": [-462, -268, -109, -21], "600 K": [-559, -362, -177, -48], "900 K": [-611, -414, -222, -78]}, "c": {"300 K": [-438, -244, -78, -149], "600 K": [-544, -349, -185, -226], "900 K": [-742, -549, -391, -255]}}, "conductivity_over_relaxation_time_1e18_per_ohm_m_s": {"300 K": [0.081, 0.81, 7.9, 59], "600 K": [0.078, 0.78, 7.6, 58], "900 K": [0.074, 0.74, 7.2, 55]}, "conductivity_over_relaxation_time_by_axis_1e18_per_ohm_m_s": {"a": {"300 K": [0.16, 1.6, 15, 110], "600 K": [0.15, 1.5, 15, 110], "900 K": [0.14, 1.4, 14, 99]}, "b": {"300 K": [0.081, 0.81, 8.0, 61], "600 K": [0.079, 0.79, 7.7, 59], "900 K": [0.075, 0.75, 7.3, 56]}, "c": {"300 K": [0.0039, 0.038, 0.29, 5.6], "600 K": [0.003, 0.03, 0.26, 8.6], "900 K": [0.0036, 0.036, 0.37, 12]}}, "undoped_seebeck_coefficient_microvolt_per_K": {"900 K": -200}, "undoped_seebeck_coefficient_with_scattering_by_density_of_states_microvolt_per_K": {"900 K": -553}, "undoped_seebeck_coefficient_by_axis_microvolt_per_K": {"a": {"900 K": -61}, "b": {"900 K": -563}, "c": {"900 K": -691}}, "undoped_conductivity_over_relaxation_time_1e18_per_ohm_m_s": {"900 K": 0.0031}, "undoped_conductivity_over_relaxation_time_by_axis_1e18_per_ohm_m_s": {"a": {"900 K": 0.0067}, "b": {"900 K": 0.0024}, "c": {"900 K": 0.00011}}, "undoped_carriers_of_each_sign_per_cm3": {"900 K": 2.6e+16}, "fermi_level_above_the_conduction_band_bottom_eV": {"300 K": [-0.07, -0.01, 0.09, 0.41], "600 K": [-0.2, -0.08, 0.07, 0.39], "900 K": [-0.35, -0.17, 0.03, 0.36]}, "conductivity_mass_in_electron_masses": {"300 K": [0.35, 0.35, 0.36, 0.48], "600 K": [0.36, 0.36, 0.37, 0.49], "900 K": [0.38, 0.38, 0.39, 0.51]}, "seebeck_mass_in_electron_masses": {"300 K": [0.78, 0.79, 0.85, 0.76], "600 K": [0.82, 0.82, 0.83, 0.9], "900 K": [0.83, 0.83, 0.84, 1.0]}, "highest_power_factor_over_relaxation_time_1e10_W_per_m_K2_s": {"300 K": 9.2, "600 K": 24, "900 K": 41}, "doping_at_that_power_factor_per_cm3": {"300 K": 1e+20, "600 K": 2e+20, "900 K": 3e+20}, "seebeck_coefficient_at_that_power_factor_microvolt_per_K": {"300 K": -108, "600 K": -146, "900 K": -148}, "gap_of_these_bands_eV": 1.37}, "structure": {"cell": {"a": 5.705, "b": 5.731, "c": 8.059}, "sites": [["Sr", "4b", 0.25, 0.2464, 0], ["Nb", "4b", 0.25, 0.7353, 0.2469], ["O", "4a", 0, 0, 0.1993], ["O", "4b", 0.25, 0.6947, 0.9823], ["N", "4a", 0, 0, 0.7576]], "relaxed_in": "r²SCAN", "starting_structure": "a calculated one from the Open Quantum Materials Database"}, "ground_state": {"method": "r²SCAN", "program": "dft", "energy_above_hull_meV_per_atom": 10, "magnetic_order": "none"}, "notes_on_the_results": {"notes": ["The bands are r²SCAN's, corrected by a fit to HSE06's own levels at 58 k-points. Near the edges the fit misses a point that is left out of it by about 2 meV, on average.", "The bands have a gap of 1.37 eV, against a gap of 0.86 eV in r²SCAN with spin–orbit coupling.", "Within 0.3 eV of their bottom, the conduction bands have minima at Γ (one valley).", "The undoped values hang on the gap, and the coefficient above all on the assumption that electrons and holes have the same relaxation time. At 900 K they hold only for a perfect crystal, since a real one's defects can outnumber so few carriers. At 300 and 600 K the gap is too wide for the sums to give them.", "The values without an axis are for grains of all orientations side by side. It can conduct under 5% as well along c as it does at best, so the coefficient there is of little use, and a few carriers of the other sign can set it.", "The remaining notes are on the crystal's structure and ground state.", "The crystal's relaxation began in space group C2 with 10 atoms in the primitive cell, and ended within 0.03 Å of the higher symmetry of space group Ima2.", "The crystal lies 10 meV per atom above another structure of this formula, one from OQMD in space group Ima2 too but with its atoms arranged differently.", "At its size, the gap in r²SCAN is typically 20 to 40% too narrow, by our tests, and can be under half the real one."]}, "run_times": {"this_property": ["r²SCAN+SOC single point with band energies, 6 runs (10 atoms, 5×5×5 k-mesh): from 19 s (bands at 10 k-points) to 51 s (bands at 131 k-points) on 16 vCPUs, summing to 3.7 min.", "Gaussian-process model of a hybrid's correction to the bands, 3 runs: 2 to 3 s each on 4 vCPUs (AMD EPYC), summing to 8 s.", "HSE06+SOC single point with band energies, 2 runs (10 atoms, 3×3×3 k-mesh, light settings): 2.3 min (bands at 28 k-points) and 2.3 min (bands at 20 k-points) on 16 vCPUs (Intel Xeon).", "BoltzTraP2, band interpolation and Boltzmann transport (10 atoms, 10 bands, 577 irreducible k-points): 10 s on 4 vCPUs (AMD EPYC).", "BoltzTraP2, band interpolation and search for valleys (10 atoms, 10 bands, 577 irreducible k-points): 8 s on 4 vCPUs (AMD EPYC).", "Together these used 2.2 vCPU-hours."]}}